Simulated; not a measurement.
{"formula": "LaBiCu2O2Te2", "space_group": "P4mm", "property": "band gap", "method": {"name": "HSE06, without phonons or spin–orbit coupling, but for the values that name the coupling", "program": "dft", "known_error": "In our tests on 56 compounds of Tl, Pb or Bi, HSE06 without spin–orbit coupling missed the measured gap by 0.5 eV on average, and was usually too wide."}, "notes": ["The change that spin–orbit coupling makes to the gap is from HSE06 made self-consistent with it.", "The gap with the coupling is the one to compare with measurement.", "In our tests on 16 gaps under 4 eV, HSE06 with the coupling was 0.2 eV narrower than measured on average, and it can be 1 eV narrower in an ionic crystal."], "caution": "Some of these results are doubtful; see the notes after them.", "structure": {"cell": {"a": 4.113, "c": 9.483}, "sites": [["La", "1a", 0, 0, 0], ["Bi", "1b", 0.5, 0.5, 0.2513], ["Cu", "2c", 0.5, 0, 0.6305], ["O", "2c", 0.5, 0, 0.1307], ["Te", "1a", 0, 0, 0.4556], ["Te", "1b", 0.5, 0.5, 0.8058]], "relaxed_in": "r²SCAN", "starting_structure": "a calculated one from the Open Quantum Materials Database"}, "values": {"band_gap_eV": 0.66, "gap_type": "indirect", "valence_top_at": "Γ", "conduction_bottom_at": "Z", "least_direct_gap_eV": 0.72, "least_direct_gap_at": "Z", "band_gap_with_spin_orbit_eV": 0.2, "least_direct_gap_with_spin_orbit_eV": 0.28}, "ground_state": {"method": "r²SCAN", "program": "dft", "energy_above_hull_meV_per_atom": 60, "band_gap_eV": 0.24, "band_gap_with_spin_orbit_eV": 0.0, "magnetic_order": "none"}, "notes_on_the_results": {"notes": ["In so narrow a gap the coupling may have inverted the bands, which this calculation doesn't check."]}, "run_times": {"this_property": ["HSE06 single point with band energies, 4 runs (8 atoms, 147 k-points): from 42 s (bands at 4 k-points) to 60 s (bands at 6 k-points) on 16 vCPUs (AMD EPYC), summing to 3.4 min.", "HSE06 single point (8 atoms, 147 k-points): 45 s on 16 vCPUs (AMD EPYC).", "HSE06+SOC single point with band energies, 7 runs (8 atoms, 147 k-points): from 2.9 min (bands at 1 k-point) to 5.5 min (bands at 18 k-points) on 32 vCPUs (AMD EPYC), summing to 31 min.", "Together these used 18 vCPU-hours."]}}